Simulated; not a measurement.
{"formula": "PdGeTe4", "space_group": "Cmc2_1", "property": "one free layer's structure and bands, and the energy to peel it off the crystal", "method": {"name": "r²SCAN+rVV10", "program": "dft", "known_error": "In our tests its exfoliation energies lay within the wide scatter of measurements for three crystals and 35% under the one measurement for a fourth, and of gapless layers only graphene has been compared, whose work function it put 0.3 eV too low."}, "notes": ["The layer's values leave out spin–orbit coupling.", "The shortest contact between the crystal's layers is Te–Te.", "The layer was relaxed with about 14 Å of vacuum between its images, keeping its symmetry, and wasn't tested for distortions or unstable vibrations. Its cell is converged to about 0.3% by its stress, with any steps made between relaxations in fixed cells.", "The space group and the ground state are the bulk crystal's, as are the sizes of the errors in the later notes, though their warnings about the method hold for the layer too."], "caution": "The crystal's structure or ground state is in some doubt; see the notes after the results.", "structure": {"free_layer": {"layer_group_in_its_standard_setting": "pm2_1n", "cell": {"a": 4.035, "b": 10.584, "gamma": 90.0}, "columns": ["element", "x", "y", "height_Å"], "atoms": [["Pd", 0.5, 0.535, -0.896], ["Pd", 0.0, 0.035, 0.896], ["Ge", 0.0, 0.2362, -0.245], ["Ge", 0.5, 0.7362, 0.245], ["Te", 0.0, 0.8474, -3.018], ["Te", 0.0, 0.5954, -2.616], ["Te", 0.5, 0.2921, -1.938], ["Te", 0.5, 0.9671, -0.861], ["Te", 0.0, 0.4671, 0.861], ["Te", 0.0, 0.7921, 1.938], ["Te", 0.5, 0.0954, 2.616], ["Te", 0.5, 0.3474, 3.018]], "relaxed_in": "r²SCAN+rVV10"}, "bulk_crystal": {"cell": {"a": 4.075, "b": 15.703, "c": 10.654}, "sites": [["Pd", "4a", 0, 0.1884, 0], ["Ge", "4a", 0, 0.2626, 0.2005], ["Te", "4a", 0, 0.13, 0.7548], ["Te", "4a", 0, 0.1996, 0.435], ["Te", "4a", 0, 0.4191, 0.5653], ["Te", "4a", 0, 0.4381, 0.8224]], "relaxed_in": "r²SCAN+rVV10", "starting_structure": "a calculated one from the Open Quantum Materials Database"}}, "values": {"exfoliation_energy_meV_per_Å2": 24.1, "exfoliation_energy_meV_per_atom": 87, "layer_band_gap_eV": 0.0, "layer_states_at_fermi_level_per_eV_per_atom": 0.38, "layer_work_function_eV": 4.4, "layer_magnetic_order": "none", "layer_thickness_between_outermost_nuclei_Å": 6.04, "layer_strain_when_freed_percent": {"least": -1.0, "greatest": -0.7}, "layer_spacing_in_the_crystal_Å": 7.85, "shortest_contact_between_layers_Å": 3.42}, "ground_state": {"method": "r²SCAN+rVV10", "program": "dft", "energy_above_hull_meV_per_atom": 47, "magnetic_order": "none"}, "notes_on_the_results": {"notes": ["The remaining notes are on the crystal's structure and ground state.", "Another structure of this formula, one from Alexandria in space group P2/m, lies 24 meV per atom below the crystal."]}, "run_times": {"this_property": ["r²SCAN+rVV10 single point, 13 runs (12 atoms): from 38 s (84 k-points, cell with vacuum) to 2.8 min (756 k-points) on 16 vCPUs, summing to 17 min.", "r²SCAN+rVV10 relaxation in a fixed cell, 4 runs (12 atoms, 84 k-points, cell with vacuum): from 53 s (8 steps) to 97 s (9 steps) on 16 vCPUs (Intel Xeon), summing to 4.9 min.", "r²SCAN+rVV10 single point with band energies (12 atoms, 84 k-points, bands at 90 k-points, cell with vacuum): 33 s on 16 vCPUs (AMD EPYC).", "Together these used 5.9 vCPU-hours."]}}